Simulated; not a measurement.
{"formula": "GeSi", "space_group": "F-43m", "property": "a dopant's or impurity's charge states, levels and formation energy", "of": {"defect": "Ag on Ge's site"}, "series": ["Guests on Ge's site in GeSi (F-43m)", "Ag on Ge's site in different crystals"], "results": {"r²SCAN": {"method": {"name": "r²SCAN supercell at one k-point, searched from several starting structures in PBEsol, corrected for its size, and set against HSE06's band edges, with the energies of the states that are stable or nearly so from a larger supercell of 128 atoms at four k-points", "program": "VASP 6.6.1 for the supercells and the alignment of the band edges, and our DFT code for the host's permittivities, gap in HSE06 and competing phases, with our own scripts for the search, the relaxations and the size correction", "known_error": "As it's run here, against 33 measured levels of 4d and 5d metals on a site (21 in Si or Ge), this method was 0.18 eV off on average, or 14% of the gap (35% at worst), and mostly too high, where guessing mid-gap is 26% off. Any that it didn't find in the gap (5) count as at its edge. That passed our mark. The tests of the method as it's run here weren't blind: the calculation, and our rules for which values count, were refined after results on those cases had been seen, though nothing was fitted to them. Formation energies were checked only for 8 interstitial 3d metals in Si, and were 0.43 eV (16%) from measured ones on average, and mostly too low.", "formation_energies": "They are VASP's, all raised by 0.02 eV, which is our DFT code's difference from it on single points at a charge of 0, each with its own elements. That is because VASP's PAW files here are lighter."}, "values": {"host_band_gap_in_HSE06_eV": 1.09, "stable_charges": [0, -1, -2], "further_charges_may_be_stable": true, "transition_levels": [{"charges": "0/-1", "above_valence_band_eV": 0.59, "below_conduction_band_eV": 0.5}, {"charges": "-1/-2", "above_valence_band_eV": 0.97, "below_conduction_band_eV": 0.12}], "formation_energy_with_fermi_level_at_valence_band_top_eV": {"0": 2.57, "-1": 3.16, "-2": 4.13, "-3": 5.72}, "formation_energy_with_fermi_level_in_mid_gap_eV": 2.57, "growth_for_these_energies": {"favours_the_defect": "most", "chemical_potentials_from_elements_at_0_K_eV": {"Ag": 0.0, "Ge": 0.0}, "in_equilibrium_with": ["the phases into which the crystal would decompose, in its place", "elemental Ag", "elemental Ge"]}, "unpaired_electrons": {"0": 1, "-1": 0, "-2": 1}, "capture_of_a_carrier": {"check_of_the_relaxation_energy": {"method": "r²SCAN in VASP, on its own structures, corrected for each cell's size", "in_the_first_supercell_at_one_k_point_eV": 0.14, "in_128_atoms_with_four_k_points_eV": 0.06, "note": "With those four the defect's level is a partly filled band, which can hide a real Jahn–Teller distortion, so that cell's value may itself be too low."}, "doubt": "In r²SCAN a larger supercell with four k-points makes the relaxation energy 57% lower. With those four the defect's level is a partly filled band, which can hide a real Jahn–Teller distortion, so that cell's value may itself be too low. Neither cell's value is known to be right. This capture's own is the first cell's, so it and the distance, Huang–Rhys factor, barrier and emission that go with it can't be trusted. The zero-phonon line doesn't depend on it.", "charge_before": -1, "captures": "hole", "zero_phonon_line_eV": 0.59, "relaxation_energy_eV": 0.14, "mean_phonon_energy_meV": 33, "huang_rhys_factor": null, "classical_barrier_to_nonradiative_capture_eV": null, "emission_peak_if_radiative_eV": null, "emission_width_at_300_K_eV": null}}, "bader_charges": {"method": "Bader's partition of r²SCAN's density in our DFT code, on VASP's structures and spins, in units of e. They are usually much smaller than formal charges.", "by_the_cell's_charge": {"+1": {"guest": -0.44, "atom_that_it_replaces": -0.35, "nearest_neighbours": [{"element": "Si", "count": 4, "mean_charge": 0.37, "in_the_perfect_crystal": 0.35}]}, "0": {"guest": -0.52, "atom_that_it_replaces": -0.35, "nearest_neighbours": [{"element": "Si", "count": 4, "mean_charge": 0.4, "in_the_perfect_crystal": 0.35}]}, "−1": {"guest": -0.62, "atom_that_it_replaces": -0.35, "nearest_neighbours": [{"element": "Si", "count": 4, "mean_charge": 0.45, "in_the_perfect_crystal": 0.35}]}, "−2": {"guest": -0.65, "atom_that_it_replaces": -0.35, "nearest_neighbours": [{"element": "Si", "count": 4, "mean_charge": 0.48, "in_the_perfect_crystal": 0.35}]}}}, "second_code": {"method": "Our DFT code repeated the stable states in r²SCAN as single points on VASP's structures and spins, with its own PAW files and its own energies of the elements. It then searched each for a lower electronic state, with the spin free and the atoms held. The structures, the band edges, any change in a larger supercell and any hydrogen-like estimate are taken from the first calculation, so those aren't checked.", "levels_above_valence_band": {"(0/−1)": {"VASP_eV": 0.59, "dft_eV": 0.59, "difference_as_percent_of_the_gap": 0.2}, "(−1/−2)": {"VASP_eV": 0.97, "dft_eV": 0.97, "difference_as_percent_of_the_gap": -0.1}}, "formation_energy_from_the_elements_in_mid_gap": {"VASP_eV": 2.55, "dft_eV": 2.57, "difference_as_percent": 0.7}, "search_by_charge": {"+1": "It found no state more than 0.05 eV lower.", "0": "It found no state more than 0.05 eV lower.", "−1": "It found no state more than 0.05 eV lower.", "−2": "It found no state more than 0.05 eV lower."}}, "g0w0": {"method": "Our DFT code ran G₀W₀ from r²SCAN, without spin–orbit coupling, on the host's own cell, with a k-mesh of 4×4×4, and on the defect's closed shells, with the supercell's 54 sites and one k-point. A closed shell's quasiparticle gives the level with the atoms held, and our own code corrects that for the cell's size, taking its charge as a point. VASP's energy of the relaxation that follows is added where an electron leaves, and subtracted where one arrives. A level that takes several electrons at once is the mean of its steps. These levels weren't converged in the cell's size or checked against measurements, and a d or f level can depend strongly on the functional from which G₀W₀ starts.", "host's_gap_eV": 1.18, "levels": {"(0/−1)": {"r²SCAN's_level_as_percent_of_HSE06's_gap": 54, "G₀W₀'s_level_above_its_valence_band_eV": 0.65, "as_percent_of_its_gap": 56, "steps": [{"from_charge": -1, "to_charge": 0, "G₀W₀'s_level_with_the_atoms_held_eV": 0.45, "r²SCAN's_relaxation_energy_eV": 0.14, "change_in_a_larger_supercell_eV": 0.07}]}}}}, "HSE06": {"method": {"name": "HSE06 supercell at one k-point, with the atoms relaxed from where r²SCAN left them after a search in PBEsol, and corrected for its size, with r²SCAN's changes of energy in a larger supercell of 128 atoms at four k-points", "program": "Our DFT code, after the semilocal runs in VASP 6.6.1, with our own scripts for the search, the relaxations and the size correction", "known_error": "As it's run here, against 33 measured levels of 4d and 5d metals on a site (21 in Si or Ge), this method was 0.12 eV off on average, or 10% of the gap (32% at worst), and mostly too high, where guessing mid-gap is 26% off. Any that it didn't find in the gap (6) count as at its edge. That passed our mark. The tests of the method as it's run here weren't blind: the calculation, and our rules for which values count, were refined after results on those cases had been seen, though nothing was fitted to them."}, "values": {"host_band_gap_eV": 1.09, "stable_charges": [1, 0, -1, -2], "transition_levels": [{"charges": "+1/0", "above_valence_band_eV": 0.17, "below_conduction_band_eV": 0.92}, {"charges": "0/-1", "above_valence_band_eV": 0.52, "below_conduction_band_eV": 0.57}, {"charges": "-1/-2", "above_valence_band_eV": 0.9, "below_conduction_band_eV": 0.2}], "capture_of_a_carrier": {"check_of_the_relaxation_energy": {"method": "r²SCAN in VASP, on its own structures, corrected for each cell's size", "in_the_first_supercell_at_one_k_point_eV": 0.17, "in_128_atoms_with_four_k_points_eV": 0.09, "note": "With those four the defect's level is a partly filled band, which can hide a real Jahn–Teller distortion, so that cell's value may itself be too low."}, "doubt": "In r²SCAN a larger supercell with four k-points makes the relaxation energy 47% lower. With those four the defect's level is a partly filled band, which can hide a real Jahn–Teller distortion, so that cell's value may itself be too low. Neither cell's value is known to be right. This capture's own is the first cell's, so it and the distance, Huang–Rhys factor, barrier and emission that go with it can't be trusted. The zero-phonon line doesn't depend on it.", "charge_before": 0, "captures": "electron", "zero_phonon_line_eV": 0.57, "relaxation_energy_eV": 0.19, "mean_phonon_energy_meV": 32, "huang_rhys_factor": null, "classical_barrier_to_nonradiative_capture_eV": null, "emission_peak_if_radiative_eV": null, "emission_width_at_300_K_eV": null}}}, "DD-RSH-CAM": {"method": {"name": "DD-RSH-CAM supercell at one k-point, with the atoms relaxed from where r²SCAN left them after a search in PBEsol, and corrected for its size, with r²SCAN's changes of energy in a larger supercell of 128 atoms at four k-points", "program": "Our DFT code, after the semilocal runs in VASP 6.6.1, with our own scripts for the search, the relaxations and the size correction", "known_error": "As it's run here, against 31 measured levels of 4d and 5d metals on a site (21 in Si or Ge), this method was 0.17 eV off on average, or 13% of the gap (32% at worst), and mostly too high, where guessing mid-gap is 25% off. Any that it didn't find in the gap (6) count as at its edge. That passed our mark. It gave no value for 2 more. The tests of the method as it's run here weren't blind: the calculation, and our rules for which values count, were refined after results on those cases had been seen, though nothing was fitted to them."}, "values": {"host_band_gap_eV": 1.01, "stable_charges": [1, 0, -1, -2], "transition_levels": [{"charges": "+1/0", "above_valence_band_eV": 0.2, "below_conduction_band_eV": 0.81}, {"charges": "0/-1", "above_valence_band_eV": 0.54, "below_conduction_band_eV": 0.47}, {"charges": "-1/-2", "above_valence_band_eV": 0.91, "below_conduction_band_eV": 0.1}], "capture_of_a_carrier": {"check_of_the_relaxation_energy": {"method": "r²SCAN in VASP, on its own structures, corrected for each cell's size", "in_the_first_supercell_at_one_k_point_eV": 0.14, "in_128_atoms_with_four_k_points_eV": 0.06, "note": "With those four the defect's level is a partly filled band, which can hide a real Jahn–Teller distortion, so that cell's value may itself be too low."}, "doubt": "In r²SCAN a larger supercell with four k-points makes the relaxation energy 57% lower. With those four the defect's level is a partly filled band, which can hide a real Jahn–Teller distortion, so that cell's value may itself be too low. Neither cell's value is known to be right. This capture's own is the first cell's, so it and the distance, Huang–Rhys factor, barrier and emission that go with it can't be trusted. The zero-phonon line doesn't depend on it.", "charge_before": -1, "captures": "hole", "zero_phonon_line_eV": 0.54, "relaxation_energy_eV": 0.15, "mean_phonon_energy_meV": 34, "huang_rhys_factor": null, "classical_barrier_to_nonradiative_capture_eV": null, "emission_peak_if_radiative_eV": null, "emission_width_at_300_K_eV": null}}}}, "agreement": "The functionals r²SCAN, HSE06 and DD-RSH-CAM agree that this defect can turn negative (an acceptor level), but not on whether it can also turn positive (a donor level): in r²SCAN it is stable at a charge of 0, −1 and −2; in HSE06 and DD-RSH-CAM at +1, 0, −1 and −2. A level counts here however deep it is, and needn't dope the crystal. In r²SCAN a state at a disputed charge isn't counted, so that difference may not be real. Further charges may be stable in r²SCAN. Of the levels that can be compared, (−1/−2) differs most: r²SCAN, HSE06 and DD-RSH-CAM put it 89%, 83% and 90% of the way up their gaps, and differ by 7% of the gap. These results aren't independent: the hybrids start from r²SCAN's structures and spins, or from each other's, and try no other charge, and r²SCAN takes HSE06's band edges.", "formation_energy_from_the_elements_in_mid_gap": {"about": "The guest comes from its element at 0 K, and any atom that it replaces returns to its own, so no compound limits their chemical potentials. The Fermi level is in the middle of HSE06's gap, and each method has its own lowest charge there. The elements have r²SCAN's structures and magnetic orders in each method, but for weak moments and moves worth under 0.05 eV, and any change that r²SCAN found in a larger supercell is added in each. Unless it's noted otherwise, the r²SCAN and rev-vdW-DF2 values are VASP's, shifted by our DFT code's difference from it on single points in r²SCAN. The HSE06 value comes from the same code and supercells as its levels, with no dispersion forces. The rev-vdW-DF2 value comes from single points in VASP on r²SCAN's structures and spins, at each charge within 0.5 eV of the lowest in r²SCAN. HSE06's and rev-vdW-DF2's formation energies haven't been checked against measurements. The charge in mid-gap is 0 in r²SCAN, −1 in HSE06, 0 in rev-vdW-DF2.", "r²SCAN": {"program": "VASP, shifted towards our DFT code", "charge": 0, "energy_eV": 2.57}, "HSE06": {"program": "our DFT code", "charge": -1, "energy_eV": 2.85, "by_charge_with_fermi_level_at_valence_band_top_eV": {"+1": 2.71, "0": 2.88, "−1": 3.4, "−2": 4.3}}, "rev-vdW-DF2": {"program": "VASP, shifted towards our DFT code", "charge": 0, "energy_eV": 2.26}, "agreement": {"on_the_sign": "they agree", "spread_eV": 0.59, "spread_as_percent_of_the_mean_size": 23}}, "explaining_quantities": {"about": "These are for the first supercell, and the charges that came out stable, except those whose energy is only an estimate. Each functional relaxes from the last one's structure, and stops once it's predicted to gain under 8 meV more (16 in r²SCAN, after its first step), so distances may be a few hundredths of an Å off its own minimum, or still the last one's. One k-point can split bonds that should be equal, by as much as 6% for a soft centre in a narrow gap, and so a splitting of that size doesn't show a real distortion. A guest's move off its site may be false too. Orbitals are Kohn–Sham ones at the supercell's one k-point, which misses the band edges, and count from that functional's own valence-band top with no correction for the cell's charge, so they aren't transition levels. The nearest atoms needn't all be bonded.", "host_band_edges_on_r²SCAN's_structure_with_the_mean_potentials_aligned": {"r²SCAN": {"valence_band_top_eV": 0.0, "conduction_band_bottom_eV": 0.78}, "HSE06": {"valence_band_top_eV": -0.21, "conduction_band_bottom_eV": 0.89}}, "host_static_permittivity_in_r²SCAN_principal_values": [13.0, 13.0, 13.0], "r²SCAN": {"moments_and_shares": "within VASP's atomic spheres", "nearest_atoms_of_the_replaced_atom_Å": {"Si": [2.4, 2.4, 2.41, 2.4]}, "by_charge": {"+1": {"is_settled": false, "nearest_atoms_Å": {"Si": [2.4, 2.4, 2.52, 2.52]}, "guest_off_its_site_Å": 0.16, "largest_move_of_a_host_atom_Å": 0.22, "the_cell's_moment_μB": 0, "highest_filled_orbital": {"eV": -0.43, "percent_on_the_guest": 18}, "lowest_empty_orbital": {"eV": 0.24, "percent_on_the_guest": 24}}, "0": {"nearest_atoms_Å": {"Si": [2.38, 2.39, 2.46, 2.46]}, "guest_off_its_site_Å": 0.09, "largest_move_of_a_host_atom_Å": 0.11, "the_cell's_moment_μB": 1, "moment_on_the_guest_μB": 0.12, "highest_filled_orbital": {"eV": 0.03, "percent_on_the_guest": 23}, "lowest_empty_orbital": {"eV": 0.34, "percent_on_the_guest": 24}}, "-1": {"nearest_atoms_Å": {"Si": [2.36, 2.36, 2.4, 2.41]}, "guest_off_its_site_Å": 0.05, "largest_move_of_a_host_atom_Å": 0.16, "the_cell's_moment_μB": 0, "highest_filled_orbital": {"eV": 0.12, "percent_on_the_guest": 24}, "lowest_empty_orbital": {"eV": 0.72, "percent_on_the_guest": 21}}, "-2": {"nearest_atoms_Å": {"Si": [2.35, 2.35, 2.38, 2.38]}, "guest_off_its_site_Å": 0.02, "largest_move_of_a_host_atom_Å": 0.07, "the_cell's_moment_μB": 1, "moment_on_the_guest_μB": 0.12, "highest_filled_orbital": {"eV": 0.56, "percent_on_the_guest": 21}, "lowest_empty_orbital": {"eV": 0.95, "percent_on_the_guest": 23}}}}, "HSE06": {"moments_and_shares": "Hirshfeld's and Voronoi's, in our DFT code", "nearest_atoms_of_the_replaced_atom_Å": {"Si": [2.4, 2.4, 2.41, 2.4]}, "by_charge": {"+1": {"nearest_atoms_Å": {"Si": [2.41, 2.42, 2.55, 2.55]}, "guest_off_its_site_Å": 0.17, "largest_move_of_a_host_atom_Å": 0.23, "the_cell's_moment_μB": 0, "highest_filled_orbital": {"eV": -0.45, "percent_on_the_guest": 13}, "lowest_empty_orbital": {"eV": 0.58, "percent_on_the_guest": 17}}, "0": {"nearest_atoms_Å": {"Si": [2.39, 2.41, 2.48, 2.48]}, "guest_off_its_site_Å": 0.09, "largest_move_of_a_host_atom_Å": 0.1, "the_cell's_moment_μB": 1, "moment_on_the_guest_μB": 0.2, "highest_filled_orbital": {"eV": -0.01, "percent_on_the_guest": 16}, "lowest_empty_orbital": {"eV": 0.66, "percent_on_the_guest": 17}}, "-1": {"nearest_atoms_Å": {"Si": [2.37, 2.37, 2.41, 2.42]}, "guest_off_its_site_Å": 0.05, "largest_move_of_a_host_atom_Å": 0.18, "the_cell's_moment_μB": 0, "highest_filled_orbital": {"eV": 0.05, "percent_on_the_guest": 16}, "lowest_empty_orbital": {"eV": 1.03, "percent_on_the_guest": 15}}, "-2": {"no_atom_moved_in_this_functional": true, "nearest_atoms_Å": {"Si": [2.35, 2.35, 2.38, 2.38]}, "guest_off_its_site_Å": 0.02, "largest_move_of_a_host_atom_Å": 0.07, "the_cell's_moment_μB": 1, "moment_on_the_guest_μB": 0.19, "highest_filled_orbital": {"eV": 0.49, "percent_on_the_guest": 14}, "lowest_empty_orbital": {"eV": 1.26, "percent_on_the_guest": 16}}}}, "DD-RSH-CAM": {"moments_and_shares": "Hirshfeld's and Voronoi's, in our DFT code", "nearest_atoms_of_the_replaced_atom_Å": {"Si": [2.4, 2.4, 2.41, 2.4]}, "by_charge": {"+1": {"nearest_atoms_Å": {"Si": [2.41, 2.42, 2.55, 2.55]}, "guest_off_its_site_Å": 0.16, "largest_move_of_a_host_atom_Å": 0.23, "the_cell's_moment_μB": 0, "highest_filled_orbital": {"eV": -0.42, "percent_on_the_guest": 13}, "lowest_empty_orbital": {"eV": 0.58, "percent_on_the_guest": 16}}, "0": {"nearest_atoms_Å": {"Si": [2.4, 2.41, 2.48, 2.49]}, "guest_off_its_site_Å": 0.07, "largest_move_of_a_host_atom_Å": 0.1, "the_cell's_moment_μB": 1, "moment_on_the_guest_μB": 0.19, "highest_filled_orbital": {"eV": 0.03, "percent_on_the_guest": 15}, "lowest_empty_orbital": {"eV": 0.66, "percent_on_the_guest": 16}}, "-1": {"nearest_atoms_Å": {"Si": [2.37, 2.37, 2.41, 2.42]}, "guest_off_its_site_Å": 0.04, "largest_move_of_a_host_atom_Å": 0.17, "the_cell's_moment_μB": 0, "highest_filled_orbital": {"eV": 0.09, "percent_on_the_guest": 15}, "lowest_empty_orbital": {"eV": 1.03, "percent_on_the_guest": 14}}, "-2": {"nearest_atoms_Å": {"Si": [2.35, 2.36, 2.39, 2.39]}, "guest_off_its_site_Å": 0.02, "largest_move_of_a_host_atom_Å": 0.08, "the_cell's_moment_μB": 1, "moment_on_the_guest_μB": 0.17, "highest_filled_orbital": {"eV": 0.51, "percent_on_the_guest": 13}, "lowest_empty_orbital": {"eV": 1.24, "percent_on_the_guest": 15}}}}}, "structure": {"host": {"relaxed_in": "r²SCAN", "relaxed_by": "our DFT code", "cell": {"a": 5.547}, "sites": [["Ge", "4a", 0, 0, 0], ["Si", "4c", 0.25, 0.25, 0.25]], "starting_structure": "a calculated one from the Materials Project"}, "defect_in_r²SCAN": {"supercell_vectors_Å": [[-8.32, 0.0, 8.32], [0.0, 8.32, 8.32], [-8.32, 8.32, 0.0]], "the_16_nearest_atoms_from_the_guest_by_charge_Å": {"+1, not settled": [["Si", -1.49, 1.12, -1.51], ["Si", 1.5, 1.1, 1.52], ["Si", -1.41, -1.52, 1.43], ["Si", 1.42, -1.52, -1.42], ["Ge", 2.76, 2.57, 0.02], ["Ge", 0.03, 2.58, 2.77], ["Ge", -2.78, 2.58, -0.04], ["Ge", -0.05, 2.58, -2.79], ["Ge", -2.8, -0.08, 2.79], ["Ge", 2.78, -0.08, -2.8], ["Ge", -2.77, -2.88, -0.02], ["Ge", 2.77, -2.89, 0.01], ["Ge", -0.01, -2.89, -2.78], ["Ge", 0.0, -2.89, 2.77], ["Ge", -2.85, -0.2, -2.85], ["Ge", 2.86, -0.21, 2.86]], "0": [["Si", -1.42, 1.25, -1.44], ["Si", 1.44, 1.24, 1.46], ["Si", 1.38, -1.51, -1.37], ["Si", -1.36, -1.51, 1.39], ["Ge", 2.77, 2.67, 0.03], ["Ge", -2.77, 2.68, -0.04], ["Ge", 0.03, 2.68, 2.78], ["Ge", -0.04, 2.68, -2.78], ["Ge", -2.75, -0.05, 2.75], ["Ge", 2.75, -0.05, -2.75], ["Ge", -2.8, -0.07, -2.8], ["Ge", -2.76, -2.84, -0.01], ["Ge", 2.77, -2.85, 0.01], ["Ge", -0.01, -2.85, -2.77], ["Ge", 2.81, -0.08, 2.82], ["Ge", 0.01, -2.85, 2.78]], "-1": [["Si", 1.36, 1.34, 1.39], ["Si", -1.38, 1.33, -1.39], ["Si", 1.28, -1.54, -1.33], ["Si", -1.31, -1.53, 1.32], ["Ge", 2.69, -0.05, -2.71], ["Ge", -2.71, -0.05, 2.71], ["Ge", 2.75, 2.75, 0.04], ["Ge", -2.78, 2.74, -0.04], ["Ge", 2.75, 0.01, 2.77], ["Ge", -0.05, 2.75, -2.77], ["Ge", 0.03, 2.76, 2.78], ["Ge", -2.77, 0.01, -2.77], ["Ge", 2.75, -2.84, 0.0], ["Ge", -2.77, -2.84, -0.01], ["Ge", 0.0, -2.85, 2.78], ["Ge", -0.03, -2.85, -2.79]], "-2": [["Si", -1.36, 1.35, -1.37], ["Si", 1.35, 1.36, 1.36], ["Si", 1.33, -1.44, -1.35], ["Si", -1.35, -1.44, 1.34], ["Ge", -2.75, -0.04, 2.74], ["Ge", 2.74, -0.04, -2.75], ["Ge", 2.75, 0.04, 2.75], ["Ge", -2.77, 2.75, -0.05], ["Ge", -2.76, 0.03, -2.76], ["Ge", 2.76, 2.75, 0.04], ["Ge", -0.04, 2.75, -2.77], ["Ge", 0.04, 2.76, 2.76], ["Ge", 2.76, -2.8, -0.03], ["Ge", -0.03, -2.8, 2.76], ["Ge", -2.77, -2.8, 0.02], ["Ge", 0.02, -2.8, -2.78]]}}}, "notes": {"on all the methods": ["Charges from +1 to −3 were calculated, in a supercell of 54 atoms whose images lie 11.8 Å apart. There, at one mean-value k-point, away from Γ, VASP relaxed 33 defect structures with PBEsol, and then, with r²SCAN, the best at each charge that the defect held. A relaxation stops, often at its first step in the second functional, once it is predicted to gain under 4 meV more in the first or 8 meV in the second (16 after its first step), and that gain is counted. One that runs out of steps may have up to 50 meV left. The size correction (after Kumagai and Oba) uses a static permittivity of 13.0. Of the structures in PBEsol, 16 began from random distortions, at charges of +1, 0, −1 and −2. Where PBEsol left other forms near the best there, the lowest few were relaxed in r²SCAN too. That stage found no clearly lower state that is counted.", "Only the nearest neighbours are listed, so longer bonds may be left out.", "Every value leaves out spin–orbit coupling, which in r²SCAN narrows the host's gap by 0.06 eV (7%).", "The host was relaxed with its symmetry kept. On a coarser k-mesh that both codes took, VASP's gap with the supercell's PAW files differs from our DFT code's in HSE06 by +0.009 eV (+0.9%), and in DD-RSH-CAM by +0.058 eV (+5.8%). The conduction-band bottom is set by our DFT code's gap, so depths below it from VASP's cells would change by as much against VASP's own.", "DD-RSH-CAM's share of exact exchange comes from the electronic permittivity in r²SCAN, and wasn't made self-consistent. Fitted to the screening in the random-phase approximation on r²SCAN's bands, its inverse range is 1.22 Å⁻¹.", "The search can still miss a lower structure. In 91 settled defects of a random sample, twelve further random starting structures at each charge that they held lowered the least energy at some Fermi level by over 0.1 eV in 11, in r²SCAN's first supercell. The median of those falls was 0.4 eV (17% of the gap), and the largest 1.9 eV. Counting unstable charges too, 27 of 424 states fell by over 0.1 eV. This record's values include no such further random structures.", "To scale any error here, 0.1 eV is 9.1% of this crystal's gap in HSE06. The tests and other runs of ours that the methods' notes cite mostly used earlier builds of the programs."], "on r²SCAN": ["Aligned by the mean electrostatic potential, HSE06's valence-band top lies 0.21 eV below r²SCAN's, and its conduction-band bottom 0.11 eV above r²SCAN's, whose gap is 0.78 eV with the supercell's settings. Unless it is said below, a deep level stays put while those edges move, so its depth changes by that edge's shift.", "With r²SCAN, VASP also relaxed the states that are stable or nearly so in a larger supercell, of 128 atoms whose images lie 15.7 Å apart, and corrected them likewise. That changed their energies by +0.23 eV at +1, +0.24 eV at 0, +0.30 eV at −1 and +0.12 eV at −2. In that cell they and the perfect crystal were last relaxed with four k-points in place of one, which by itself changed their energies by up to 0.09 eV. One more state was run in that cell, but at a charge of 0 in a form that isn't r²SCAN's stable one, not every run there finished and came to rest, so its energy is less sure. The results include those changes, while the structures and the relaxation that follows a capture are the first cell's. Any other charge takes the change of the nearest one that was repeated. Counting from the valence-band top, the first cell alone gave (+1/0) at 0.22 eV; (0/−1) at 0.53 eV. Not all of that is settled. A still larger cell might move (−1/−2) and the formation energy by up to as much again, either way.", "At a charge of −2, with one unpaired electron and 56% of the atoms' spin on one Ag and two Si, it has 4 Si at 2.35 to 2.38 Å, where Ge had 4 Si at 2.40 Å. At a charge of −1, it has 4 Si at 2.36 to 2.41 Å, where Ge had 4 Si at 2.40 Å. At a charge of 0, with one unpaired electron and 55% of the atoms' spin on one Ag and three Si, it has 4 Si at 2.38 to 2.46 Å, where Ge had 4 Si at 2.40 Å. At a charge of +1, it has 4 Si at 2.40 to 2.52 Å, where Ge had 4 Si at 2.40 Å.", "These energies put the crystal 14 meV per atom above its competing phases of other formulas, which is within the functional's error, so it is taken as level with them, which narrows the chemical potentials' range or fixes them.", "At a charge of −1 the defect can capture a hole from the valence-band top, which frees 0.59 eV. The atoms then move, by 2.2 amu^½ Å in mass-weighted distance, and give 0.14 eV to phonons. By the forces that set off that motion, the phonons' mean energy is 33 meV. Any error in HSE06's gap passes into these energies. This isn't the light of a transition within Ag's own d or f shells, which wasn't calculated. In our tests of an earlier version of this method in GaN, emission peaks were 0.15 to 0.9 eV too low, or 4 to 26% of its gap. In r²SCAN a larger supercell with four k-points makes the relaxation energy 57% lower. With those four the defect's level is a partly filled band, which can hide a real Jahn–Teller distortion, so that cell's value may itself be too low. Neither cell's value is known to be right. This capture's own is the first cell's, so it and the distance, Huang–Rhys factor, barrier and emission that go with it can't be trusted. The zero-phonon line doesn't depend on it.", "Where Ag has a partly filled d or f shell, its levels are less sure, since r²SCAN misplaces such a shell. That near the conduction-band bottom, and at so high a charge, (−1/−2) may not lie in the gap at all, given the error of the correction for the cell's size.", "The energy at a charge of +1 turns on whether one of its orbitals shifts with a band edge from r²SCAN to HSE06, so neither that nor its levels are settled. Whether a charge more positive than 0 is stable isn't known, since that turns on an energy that this method can't give.", "These numbers aren't settled, and are only for information. With the Fermi level at the valence-band top, the formation energy came out at 2.34 eV at a charge of +1. Counted from the valence-band top, the runs put the level (+1/0) at 0.23 eV.", "The chemical potentials rest on energies at 0 K in r²SCAN, by our DFT code, of the elements, the host and any competing phases, each relaxed within its symmetry and searched for lower magnetic states in small cells. Those phases were picked from lists of known and predicted crystals by earlier calculations and learned potentials' estimates, so one may have been missed. Unmeasured cells that seem to be only the host with a little of the guest weren't counted."], "on HSE06": ["Our DFT code then relaxed the perfect cell and seven of the defect's structures in HSE06, on the same lattice. The perfect cell's atoms hardly moved. The valence-band top is the perfect cell's highest level, moved by HSE06's step from its k-point to the true top, and the gap of 1.1 eV is HSE06's by our DFT code.", "At each structure's end our DFT code searched for a lower electronic state, with the net spin free. The atoms were held in that search, so it can miss a state that is lower only once they have moved. For the states that count it found none more than 0.03 eV lower.", "With r²SCAN, VASP also relaxed the states that are stable or nearly so in a larger supercell, of 128 atoms whose images lie 15.7 Å apart, and corrected them likewise. That changed their energies by +0.23 eV at +1, +0.24 eV at 0, +0.30 eV at −1 and +0.12 eV at −2. In that cell they and the perfect crystal were last relaxed with four k-points in place of one, which by itself changed their energies by up to 0.09 eV. One more state was run in that cell, but at a charge of 0 in a form that isn't r²SCAN's stable one, not every run there finished and came to rest, so its energy is less sure. HSE06 wasn't run in that cell, and its energies at those charges are given the same changes. A still larger cell might move a level by up to as much again, either way. Any other charge takes the change of the nearest one that was repeated.", "As the Fermi level rises through the gap, the defect's charge goes from +1 to 0, then −1, then −2. (+1/0) lies 0.17 eV above the valence-band top and 0.92 eV below the conduction-band bottom. (0/−1) lies 0.52 eV above the valence-band top and 0.57 eV below the conduction-band bottom. (−1/−2) lies 0.90 eV above the valence-band top and 0.20 eV below the conduction-band bottom.", "Counting from the valence-band top, the study from r²SCAN's energies, in the same gap, has (+1/0) at 0.23 eV; (0/−1) at 0.59 eV; (−1/−2) at 0.97 eV. Not all of that study's levels are settled.", "At a charge of −2, with one unpaired electron and 54% of the atoms' spin on one Ag and two Si, it has 4 Si at 2.35 to 2.38 Å, where Ge had 4 Si at 2.40 Å. At a charge of −1, it has 4 Si at 2.37 to 2.42 Å, where Ge had 4 Si at 2.40 Å. At a charge of 0, with one unpaired electron and 56% of the atoms' spin on one Ag and three Si, it has 4 Si at 2.39 to 2.48 Å, where Ge had 4 Si at 2.40 Å. At a charge of +1, it has 4 Si at 2.41 to 2.55 Å, where Ge had 4 Si at 2.40 Å.", "The defect's own relaxation in HSE06 gained 0.02 eV at +1, 0.01 eV at 0, 0.01 eV at −1, 0.00 eV at −2 and 0.01 eV at −3.", "At a charge of 0 the defect can capture an electron from the conduction-band bottom, which frees 0.57 eV. The atoms then move, by 2.2 amu^½ Å in mass-weighted distance, and give 0.19 eV to phonons. By the forces that set off that motion, the phonons' mean energy is 32 meV. Any error in HSE06's gap passes into these energies. This isn't the light of a transition within Ag's own d or f shells, which wasn't calculated. This hybrid's light, as it's calculated here, wasn't checked against measurement. In r²SCAN a larger supercell with four k-points makes the relaxation energy 47% lower. With those four the defect's level is a partly filled band, which can hide a real Jahn–Teller distortion, so that cell's value may itself be too low. Neither cell's value is known to be right. This capture's own is the first cell's, so it and the distance, Huang–Rhys factor, barrier and emission that go with it can't be trusted. The zero-phonon line doesn't depend on it.", "Where Ag has a partly filled d or f shell, its levels are less sure, since its starting structures and spins come from semilocal functionals, and a hybrid too can misplace such a shell. That near the conduction-band bottom, and at so high a charge, (−1/−2) may not lie in the gap at all, given the error of the correction for the cell's size."], "on DD-RSH-CAM": ["Our DFT code then relaxed the perfect cell and seven of the defect's structures in DD-RSH-CAM, on the same lattice. The perfect cell's atoms hardly moved. The valence-band top is the perfect cell's highest level, moved by DD-RSH-CAM's step from its k-point to the true top, and the gap of 1.0 eV is DD-RSH-CAM's by our DFT code. DD-RSH-CAM's share of exact exchange falls from 100% at short range to 8% at long range, which is the inverse of the crystal's electronic permittivity, and is half way between at 0.4 Å.", "At each structure's end our DFT code searched for a lower electronic state, with the net spin free. The atoms were held in that search, so it can miss a state that is lower only once they have moved. For the states that count it found none more than 0.03 eV lower.", "With r²SCAN, VASP also relaxed the states that are stable or nearly so in a larger supercell, of 128 atoms whose images lie 15.7 Å apart, and corrected them likewise. That changed their energies by +0.23 eV at +1, +0.24 eV at 0, +0.30 eV at −1 and +0.12 eV at −2. In that cell they and the perfect crystal were last relaxed with four k-points in place of one, which by itself changed their energies by up to 0.09 eV. One more state was run in that cell, but at a charge of 0 in a form that isn't r²SCAN's stable one, not every run there finished and came to rest, so its energy is less sure. DD-RSH-CAM wasn't run in that cell, and its energies at those charges are given the same changes. A still larger cell might move a level by up to as much again, either way. Any other charge takes the change of the nearest one that was repeated.", "As the Fermi level rises through the gap, the defect's charge goes from +1 to 0, then −1, then −2. (+1/0) lies 0.20 eV above the valence-band top and 0.81 eV below the conduction-band bottom. (0/−1) lies 0.54 eV above the valence-band top and 0.47 eV below the conduction-band bottom. (−1/−2) lies 0.91 eV above the valence-band top and 0.10 eV below the conduction-band bottom.", "Counting from the valence-band top, the study from r²SCAN's energies, in HSE06's gap of 1.1 eV, has (+1/0) at 0.23 eV; (0/−1) at 0.59 eV; (−1/−2) at 0.97 eV. That puts (+1/0) 0.86 eV, (0/−1) 0.50 eV and (−1/−2) 0.12 eV below HSE06's conduction-band bottom. Not all of that study's levels are settled.", "At a charge of −2, with one unpaired electron and 53% of the atoms' spin on two Si and one Ag, it has 4 Si at 2.35 to 2.39 Å, where Ge had 4 Si at 2.40 Å. At a charge of −1, it has 4 Si at 2.37 to 2.42 Å, where Ge had 4 Si at 2.40 Å. At a charge of 0, with one unpaired electron and 55% of the atoms' spin on one Ag and three Si, it has 4 Si at 2.40 to 2.49 Å, where Ge had 4 Si at 2.40 Å. At a charge of +1, it has 4 Si at 2.41 to 2.55 Å, where Ge had 4 Si at 2.40 Å.", "The defect's own relaxation in DD-RSH-CAM gained 0.02 eV at +1, 0.01 eV at 0, 0.01 eV at −1, 0.00 eV at −2 and 0.01 eV at −3.", "At a charge of −1 the defect can capture a hole from the valence-band top, which frees 0.54 eV. The atoms then move, by 2.2 amu^½ Å in mass-weighted distance, and give 0.15 eV to phonons. By the forces that set off that motion, the phonons' mean energy is 34 meV. Any error in DD-RSH-CAM's gap passes into these energies. This isn't the light of a transition within Ag's own d or f shells, which wasn't calculated. This hybrid's light, as it's calculated here, wasn't checked against measurement. In r²SCAN a larger supercell with four k-points makes the relaxation energy 57% lower. With those four the defect's level is a partly filled band, which can hide a real Jahn–Teller distortion, so that cell's value may itself be too low. Neither cell's value is known to be right. This capture's own is the first cell's, so it and the distance, Huang–Rhys factor, barrier and emission that go with it can't be trusted. The zero-phonon line doesn't depend on it.", "Where Ag has a partly filled d or f shell, its levels are less sure, since its starting structures and spins come from semilocal functionals, and a hybrid too can misplace such a shell. That near the conduction-band bottom, and at so high a charge, (−1/−2) may not lie in the gap at all, given the error of the correction for the cell's size."]}, "run_times": ["HSE06 single point, with a search for lower states, in our DFT code, 2 runs (54 atoms): 12 to 17 s each on one H200.", "HSE06 relaxation, with a search for lower states, in our DFT code (54 atoms): 13 s on one H200.", "HSE06 band edges of the host in our DFT code (2 atoms): 5 s on 16 vCPUs (AMD EPYC).", "HSE06 relaxation, with a search for lower states, in our DFT code, 7 runs (54 atoms): 180 to 1,041 s each on 8 vCPUs (AMD EPYC, Intel Xeon).", "DD-RSH-CAM single point, with a search for lower states, in our DFT code (54 atoms): 16 s on one H200.", "DD-RSH-CAM relaxation, with a search for lower states, in our DFT code (54 atoms): 13 s on one H100.", "DD-RSH-CAM band edges of the host in our DFT code (2 atoms): 7 s on 16 vCPUs (AMD EPYC).", "DD-RSH-CAM relaxation, with a search for lower states, in our DFT code, 7 runs (54 atoms): 239 to 1,350 s each on 8 vCPUs (AMD EPYC, Intel Xeon).", "DD-RSH-CAM single point, with a search for lower states, in our DFT code (54 atoms): 225 s on 8 vCPUs (AMD EPYC).", "HSE06 single point of a reference in our DFT code, 2 runs (1 to 2 atoms): 9 to 20 s each on 8 vCPUs (AMD EPYC).", "r²SCAN single point, with a search for lower states, in our DFT code, 5 runs (54 atoms): 32 to 122 s each on 8 vCPUs (AMD EPYC).", "r²SCAN single point of a reference in our DFT code, 2 runs (1 to 2 atoms): 3 to 5 s each on 8 vCPUs (AMD EPYC).", "G₀W₀ of the host in our DFT code (2 atoms): 8 s on 16 vCPUs (AMD EPYC).", "G₀W₀ of a doped supercell in our DFT code (54 atoms): 61 s on 16 vCPUs (Intel Xeon)."]}